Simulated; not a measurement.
{"formula": "CsRb3Os2O8", "space_group": "P-3m1", "property": "orbital make-up of the electronic states", "method": {"name": "r²SCAN, with Löwdin's projections of the states", "program": "our DFT code", "known_error": "In our tests on 61 crystals, our DFT code and VASP agreed within 0.05 eV on a centre and 1 point on a share nine times in ten, but another choice of orbitals often changes a share by 10 to 60% of itself, and typically moves a centre by 0.1 eV, or by 0.3 for an early metal's d and 0.7 for a metal's p."}, "notes": ["Our DFT code projects the states on free atoms' orbitals, made orthogonal by Löwdin's method, and our own script averages over energy, so counts and shares are approximate.", "A shell's centre is the mean energy of the middle 80% of its filled states, over all its element's atoms, and its marks are the means around their 10% and 90% points. Its count includes its share of the bonds, so a formally empty shell has one too.", "What a shell has below the lowest energy that is counted, as in the 2s bands of N, O and F, is left out, so its count can be short.", "Energies are from the valence-band top, and states are counted down to −12 eV, or −17 for Cs 5p and Rb 4p. A shell may have gaps between its marks, so its centre is a mean and needn't be a level. Weight in a distant band can pull a mark far out, and the centre too.", "The shares of the highest filled and the lowest empty state are means over any states that are degenerate with them. Those within 0.3 eV can differ, since a flatter band nearby can outweigh that state.", "The rest of the states lies in shells that aren't named, such as most elements' outer s, or in no orbital, as between the atoms. Most metals' empty p shells aren't projected on, so their neighbours' counts and shares take in part of that weight.", "The empty d shell of Cs isn't projected on, so the other atoms' shares take in part of that weight.", "These states are calculated without spin–orbit coupling, which would split Cs 5p, Os 5d and Rb 4p.", "The remaining notes are on the crystal's structure and ground state.", "With spin–orbit coupling a gap in r²SCAN is usually too narrow, so it needn't be nearer the real one than the gap without.", "The magnetic orders were compared without spin–orbit coupling, which is strong on Os, and can change which is lowest.", "r²SCAN can choose the wrong magnetic order, or give one to a crystal that really has none."], "caution": "The crystal's structure or ground state is in some doubt; see the notes after the results.", "structure": {"cell": {"a": 6.327, "c": 8.915}, "sites": [["Cs", "1a", 0, 0, 0], ["Rb", "1b", 0, 0, 0.5], ["Rb", "2d", "1/3", "2/3", 0.1919], ["Os", "2d", "1/3", "2/3", 0.6856], ["O", "2d", "1/3", "2/3", 0.487], ["O", "6i", 0.1819, 0.8181, 0.7637]], "relaxed_in": "r²SCAN", "starting_structure": "a calculated one from the Alexandria database"}, "values": {"filled_shells": {"Cs 5p": {"electrons_per_atom": 5.9, "centre_eV": -8.85, "lower_mark_eV": -9.0, "upper_mark_eV": -6.9}, "Rb 4p": {"electrons_per_atom": 6.0, "centre_eV": -11.65, "lower_mark_eV": -11.9, "upper_mark_eV": -11.2}, "Os 5d": {"electrons_per_atom": 5.1, "centre_eV": -6.07, "lower_mark_eV": -7.1, "upper_mark_eV": -0.4}, "O 2p": {"electrons_per_atom": 4.9, "centre_eV": -4.55, "lower_mark_eV": -6.9, "upper_mark_eV": -2.5}}, "shares_within_0.3_eV_of_the_valence_band_top_percent": {"O 2p": 53, "Os 5d": 43, "the rest": 5}, "shares_within_0.3_eV_of_the_conduction_band_bottom_percent": {"Os 5d": 51, "O 2p": 42, "the rest": 7}, "shares_of_the_highest_filled_state_percent": {"O 2p": 54, "Os 5d": 43, "the rest": 3}, "shares_of_the_lowest_empty_state_percent": {"Os 5d": 51, "O 2p": 40, "the rest": 10}}, "ground_state": {"method": "r²SCAN", "program": "our DFT code", "energy_above_hull_meV_per_atom": 89, "magnetic_order": "antiferromagnetic"}, "notes_on_the_results": {"notes": ["The highest energy at which Cs 5p holds most of the states is −8.91 eV, and the next band begins 1.70 eV above that. The highest energy at which Rb 4p holds most of the states is −11.11 eV, and the next band begins 2.05 eV above that.", "The remaining notes are on the crystal's structure and ground state.", "Without a U, the gap in r²SCAN of a compound with moments on an open d shell can be several times too narrow."]}, "run_times": {"this_property": ["Our DFT code, r²SCAN single point with density of states (28 atoms, 36 k-points, 315-point k-mesh for the density of states, spin-polarised): 2.2 min on 16 vCPUs (Intel Xeon)."]}}